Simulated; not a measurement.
{"formula": "CdGaSbS", "space_group": "R3m", "property": "point defect", "of": {"defect": "Li on Cd's site"}, "method": {"name": "DD-RSH-CAM supercell at one k-point, with the atoms held where r²SCAN+rVV10 left them after a search in PBEsol, and corrected for its size", "program": "VASP 6.6.1, with our DFT code for the band gap and the permittivities, and pydefect 0.10.1 for the correction", "known_error": "Four deep acceptors' levels were 0.4 to 1.2 eV deeper than measured."}, "notes": ["Charges from +1 to −1 were calculated, in a supercell of 48 atoms whose images lie 11.2 Å apart. There, at one mean-value k-point, away from Γ, VASP relaxed ten defect structures with PBEsol, and then, with r²SCAN+rVV10, the best at each charge that the defect held. A relaxation stops, often at its first step in the second functional, once it is predicted to gain under 4 meV more in the first or 8 meV in the second, and that gain is counted. One that runs out of steps may have up to 50 meV left. The size correction (after Kumagai and Oba) uses a static permittivity of 11.7 to 12.4 by axis.", "Only the nearest neighbours are listed, so longer bonds may be left out.", "A shallow level's depth isn't the hybrid's own, since the model takes its mass and permittivity from the study in r²SCAN.", "The remaining notes are on the crystal's structure and ground state.", "Without spin–orbit coupling, a narrow gap in r²SCAN+rVV10 of a compound of Sb, Te, Hg or Tl can be too wide as well as too narrow.", "With spin–orbit coupling a gap in r²SCAN+rVV10 is usually too narrow, so it needn't be nearer the real one than the gap without."], "caution": "Some of these results are doubtful; see the notes after them.", "values": {"host_band_gap_eV": 1.01, "stable_charges": [0, -1], "transition_levels": [{"charges": "0/-1", "above_valence_band_eV": 0.03, "below_conduction_band_eV": 0.99, "kind": "shallow acceptor"}]}, "structure": {"cell": {"a": 4.239, "c": 20.65}, "sites": [["Cd", "3a", 0, 0, 0], ["Ga", "3a", 0, 0, 0.489], ["Sb", "3a", 0, 0, 0.8655], ["S", "3a", 0, 0, 0.3762]], "relaxed_in": "r²SCAN+rVV10", "starting_structure": "a calculated one, made by putting other elements into a structure from the Materials Project or the Crystallography Open Database and relaxing it with the learned potential PET-OMat"}, "ground_state": {"method": "r²SCAN+rVV10", "program": "our DFT code", "energy_above_hull_meV_per_atom": 14, "magnetic_order": "none"}, "repeats": [{"of": "the study of a defect in DD-RSH-CAM", "report": ["Our DFT code repeated one DD-RSH-CAM run for each charge that counts, on the structure that was picked from VASP's runs, with its own PAW files. Counting from the valence-band top, it has (0/−1) shallow, about 0.029 eV from the valence-band top by a hydrogen-like model (shallow, about 0.029 eV from the valence-band top by a hydrogen-like model). VASP's values are in brackets. Any hydrogen-like estimate comes from our DFT code's own mass. The gap, the step from the supercell's k-point to the true valence-band top and the permittivity weren't repeated. Our DFT code's orbitals weren't examined, so VASP's runs decide which states count. A shallow level is a hydrogen-like estimate, and the search for a deeper state wasn't repeated.", "VASP finds no donor level, and the states that our DFT code repeated give none.", "The repeat doesn't remove any doubt that the notes give."], "run_times": {"this_calculation": ["Our DFT code, DD-RSH-CAM single point, 2 runs (48 atoms, 1 k-point): 5.4 min and 6.1 min (charged cell) on 16 vCPUs (Intel Xeon).", "pydefect, finite-size charge corrections: 2 s on 4 vCPUs (AMD EPYC).", "Our DFT code, r²SCAN+rVV10 single point with band energies (4 atoms, 196 k-points, bands at 26 k-points): 11 s on 4 vCPUs (Intel Xeon).", "Together these used 3.1 vCPU-hours."]}}], "notes_on_the_results": {"notes": ["VASP then ran DD-RSH-CAM on two of the defect's structures and on the perfect cell, with the atoms held. Those are the states that were stable in r²SCAN or might become so, and the hybrid hasn't tested any other charge. The valence-band top is the perfect cell's highest level, moved by r²SCAN's step from its k-point to the true top, and the gap of 1.0 eV is DD-RSH-CAM's by our DFT code. These values leave out spin–orbit coupling, which narrows the ground state's gap by 0.20 eV. DD-RSH-CAM's share of exact exchange falls from 100% at short range to 11% at long range, which is the inverse of the crystal's electronic permittivity, and is half way between at 0.4 Å.", "As the Fermi level rises through the gap, the defect's charge goes from 0 to −1. (0/−1) is shallow: no deeper state of its hole was found, and a hydrogen-like model with a calculated band mass of 0.32 free-electron masses binds it by roughly 0.029 eV. No positive state was found to be stable in the gap.", "Counting from the valence-band top, the study from r²SCAN+rVV10's energies, in HSE06's gap of 0.9 eV, has (0/−1) shallow, about 0.029 eV from the valence-band top by a hydrogen-like model.", "At a charge of −1, it has 3 S at 2.50 Å and 1 Sb at 2.84 Å, where Cd had 3 S at 2.60 Å and 1 Sb at 2.78 Å, and lies 0.3 Å off the site.", "In DD-RSH-CAM some of the charge is in a band at a charge of 0, so that state is left out.", "These further numbers aren't settled. A state at a charge of 0 isn't counted, since some of the charge is in a band. If it is counted, then by DD-RSH-CAM's own states, at 0 and −1, (0/−1) lies 0.03 eV inside the valence band. The energy of so spread a hole depends on the cell. At its one k-point, the perfect crystal's highest filled level lies 0.41 eV below the valence-band top, and the hole gains up to 0.19 eV by exchange with itself."]}, "run_times": {"this_property": ["Our DFT code, r²SCAN DFPT permittivity and Born charges with their ground state (4 atoms, 392 k-points, further k-points of its own for the field's response): 37 s on 16 vCPUs (AMD EPYC).", "Our DFT code, RPA@r²SCAN dielectric matrix at one q-point with its ground state (4 atoms, 4 k-points, 961 empty bands, 150 eV screening cutoff): 4 s on 16 vCPUs (AMD EPYC).", "Our DFT code, DD-RSH-CAM single point (4 atoms, 196 k-points): 41 s on 16 vCPUs (AMD EPYC).", "Our DFT code, DD-RSH-CAM's screened stand-in single point with band energies (4 atoms, 196 k-points, bands at 1 k-point): 23 s on 16 vCPUs (AMD EPYC).", "Our DFT code, r²SCAN single point, 2 runs (4 atoms): 6 s (108 k-points) and 8 s (392 k-points) on 4 vCPUs (AMD EPYC).", "Our DFT code, r²SCAN single point with band energies, 4 runs (4 atoms): from 5 s (196 k-points, bands at 4 k-points) to 13 s (242 k-points, bands at 150 k-points) on 4 vCPUs (AMD EPYC), summing to 32 s.", "Our DFT code, HSE06 single point with band energies (4 atoms, 196 k-points, bands at 1 k-point): 36 s on 16 vCPUs (AMD EPYC).", "Our DFT code, r²SCAN DFPT Γ-point phonons, permittivity and Born charges with their ground state (4 atoms, 392 k-points, further k-points of its own for the field's response): 1.7 min on 4 vCPUs (AMD EPYC).", "pydefect, finite-size charge corrections, 10 runs: 1 to 2 s each on 4 vCPUs (AMD EPYC), summing to 18 s.", "Its runs, timed or not, include those on the perfect crystal, and the semilocal search for the defect's structures."]}}